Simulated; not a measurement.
{"formula": "HgSb4S8", "space_group": "C2/c", "property": "relaxed structure and ground state", "method": {"name": "r²SCAN", "program": "dft", "spin_orbit_shift_from": {"band gap": "r²SCAN+SOC", "formation energy": "r²SCAN+SOC"}, "in_general": "The crystal is relaxed with density functional theory in a plane-wave PAW code, using r²SCAN, a meta-GGA functional, with spin. DFT starts from a learned potential's guess (PET-MAD or PET-OMat) where that lies near the starting structure, and from the starting structure too where the guess goes far. A few collinear magnetic orders are tried wherever a moment survives, and the relaxation keeps the starting symmetry unless such an order lowers it. All this is at 0 K, for perfectly ordered crystals, without zero-point energy, spin–orbit coupling, a Hubbard U or long-range dispersion forces."}, "values": {"volume_Å3_per_atom": 25.41, "density_g_per_cm3": 4.75, "formation_energy_eV_per_atom": -0.278, "cohesive_energy_eV_per_atom": 2.91, "band_gap_eV": 1.51, "least_direct_gap_eV": 1.85, "formation_energy_with_spin_orbit_eV_per_atom": -0.272, "band_gap_with_spin_orbit_eV": 1.48, "magnetic_order": "none"}, "structure": {"cell": {"a": 22.089, "b": 4.039, "c": 30.504, "beta": 103.86}, "sites": [["Hg", "4a", 0, 0, 0], ["Hg", "4e", 0, 0.5044, 0.25], ["Sb", "8f", 0.072, 0.0689, 0.8685], ["Sb", "8f", 0.0723, 0.4331, 0.1183], ["Sb", "8f", 0.2155, 0.4378, 0.0426], ["Sb", "8f", 0.2157, 0.1045, 0.7919], ["S", "8f", 0.0386, 0.0095, 0.6714], ["S", "8f", 0.0382, 0.4911, 0.4216], ["S", "8f", 0.0908, -0.0053, 0.5591], ["S", "8f", 0.0902, 0.5001, 0.3095], ["S", "8f", 0.1834, 0.4643, 0.2289], ["S", "8f", 0.1838, 0.0155, 0.9791], ["S", "8f", 0.2233, 0.0232, 0.6484], ["S", "8f", 0.2229, 0.4857, 0.8985]], "relaxed_in": "r²SCAN", "starting_structure": "a measured one from the Crystallography Open Database", "before_relaxation": {"space_group": "C2/c", "cell": {"a": 21.426, "b": 3.995, "c": 30.154, "beta": 104.26}, "sites": [["Hg", "4a", 0, 0, 0], ["Hg", "4e", 0, 0.4966, 0.25], ["Sb", "8f", 0.0747, 0.062, 0.8695], ["Sb", "8f", 0.0751, 0.4411, 0.1194], ["Sb", "8f", 0.2133, 0.435, 0.0423], ["Sb", "8f", 0.2137, 0.1015, 0.7917], ["S", "8f", 0.0394, 0.0128, 0.6727], ["S", "8f", 0.0387, 0.4879, 0.4226], ["S", "8f", 0.0936, 0.0013, 0.5595], ["S", "8f", 0.0937, 0.4915, 0.3101], ["S", "8f", 0.1814, 0.4673, 0.2278], ["S", "8f", 0.1817, 0.0138, 0.978], ["S", "8f", 0.2224, 0.0226, 0.6487], ["S", "8f", 0.2219, 0.4866, 0.8986]]}}, "measured": ["Measured at an unlisted temperature: a = 21.426 Å, b = 3.995 Å, c = 30.154 Å and β = 104.26° (Borisov et al., Crystallography Reports 55, 224, 2010; COD 9017849). The relaxed volume is 5.6% larger. In the measured cell, the relaxed fractional coordinates put every atom within 0.08 Å of its measured place."], "notes_on_the_results": {"notes": ["Relaxed HgSb₄S₈: space group C2/c, 52 atoms in the primitive cell, 25.41 Å³ per atom, 4.75 g/cm³", "Neighbours: Hg1 and Hg2 have 2 S at 2.35 Å (179 to 180° apart) [4 more S at 3.36 to 3.43 Å]. Sb1, Sb2, Sb3 and Sb4 have 5 S (3 at 2.46 to 2.64 and 2 at 2.97 to 3.08 Å) [more S from 3.35 Å]. S1, S2, S5 and S6 have 3 Sb (2 at 2.46 to 2.64 and 1 at 2.97 to 3.01 Å, the nearest two 93 to 99° apart). S3 and S4 have 1 Hg at 2.35 Å and 2 Sb (1 at 2.60 to 2.61 and 1 at 3.01 to 3.02 Å). S7 and S8 have 1 S at 2.07 Å and 2 Sb (1 at 2.61 and 1 at 3.05 to 3.08 Å). The shortest Sb–Sb distance is 3.64 Å and Hg–Sb 3.98 Å.", "The strongest bonds, judged by their lengths, form layers, and the shortest contact between those is Sb–S at 3.35 Å.", "DFT ends in this structure both from the starting structure and from a learned potential's guess.", "Formation energy: −0.278 eV per atom, from solid Hg (space group R-3m), rhombohedral Sb (space group R-3m) and orthorhombic S₈ (space group Fddd).", "Magnetism: no moments survive from a start with parallel spins.", "Band gap (r²SCAN): 1.51 eV, indirect, from a point near k = (0.04, 0.23, 0.04) to a point near k = (0.41, 0, −0.45). The least direct gap is 1.85 eV, at a point near k = (0, 0.22, 0). Here k is in the reciprocal axes of the conventional cell.", "Band gap in r²SCAN, with spin–orbit coupling: 1.48 eV, against 1.51 eV without it. With it the least direct gap is 1.80 eV.", "In r²SCAN the coupling raises the formation energy by 0.006 eV per atom, to −0.272."]}, "run_times": {"this_calculation": ["The learned potential PET-MAD, first guess at the structure, which DFT may not use (52 atoms): 16 s on 4 vCPUs (Intel Xeon).", "r²SCAN single point, 3 runs (52 atoms, 12 k-points): from 12 s to 25 s (spin-polarised) on 16 vCPUs, summing to 60 s.", "r²SCAN relaxation, 4 runs (52 atoms): from 36 s (12 k-points, 7 steps) to 71 s (12 k-points, 14 steps) on 16 vCPUs, summing to 3.7 min.", "r²SCAN single point with band energies, 3 runs (52 atoms, 12 k-points): from 30 s (bands at 39 k-points) to 1.7 min (bands at 62 k-points) on 16 vCPUs, summing to 3.8 min.", "r²SCAN+SOC single point with band energies (52 atoms, 12 k-points, bands at 14 k-points): 74 s on 16 vCPUs (AMD EPYC).", "Together these used 2.6 vCPU-hours."]}}